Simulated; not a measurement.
{"formula": "Ti3Ge", "space_group": "Pmmn", "property": "orbital make-up of the electronic states", "method": {"name": "r²SCAN, with Löwdin's projections of the states", "program": "our DFT code", "known_error": "In our tests on 61 crystals, our DFT code and VASP agreed within 0.05 eV on a centre and 1 point on a share nine times in ten, but another choice of orbitals often changes a share by 10 to 60% of itself, and typically moves a centre by 0.1 eV, or by 0.3 for an early metal's d and 0.7 for a metal's p."}, "notes": ["Our DFT code projects the states on free atoms' orbitals, made orthogonal by Löwdin's method, and our own script averages over energy, so counts and shares are approximate.", "A shell's centre is the mean energy of the middle 80% of its filled states, over all its element's atoms, and its marks are the means around their 10% and 90% points. Its count includes its share of the bonds, so a formally empty shell has one too.", "Energies are from the Fermi level, and states are counted down to −17 eV. A shell may have gaps between its marks, so its centre is a mean and needn't be a level. Weight in a distant band can pull a mark far out, and the centre too.", "Densities of states are of both spins, and are converged to about 5%, except beside narrow peaks and in dips. Those at the Fermi level are averaged over about 0.1 eV, so beside a steep edge they take in its tail.", "The rest of the states lies in shells that aren't named, such as most elements' outer s, or in no orbital, as between the atoms. Most metals' empty p shells aren't projected on, so their neighbours' counts and shares take in part of that weight."], "caution": "The crystal's structure or ground state is in some doubt; see the notes after the results.", "structure": {"origin_choice": 2, "cell": {"a": 4.533, "b": 5.447, "c": 5.18}, "sites": [["Ti", "2a", 0.25, 0.25, 0.1212], ["Ti", "4e", 0.25, 0.0017, 0.6471], ["Ge", "2b", 0.25, 0.75, 0.1692]], "relaxed_in": "r²SCAN", "starting_structure": "a calculated one from the Open Quantum Materials Database"}, "values": {"filled_shells": {"Ti 3d": {"electrons_per_atom": 3.0, "centre_eV": -1.46, "lower_mark_eV": -3.8, "upper_mark_eV": -0.3}, "Ge 4s": {"electrons_per_atom": 1.4, "centre_eV": -9.43, "lower_mark_eV": -10.1, "upper_mark_eV": -7.2}, "Ge 4p": {"electrons_per_atom": 3.3, "centre_eV": -3.45, "lower_mark_eV": -4.9, "upper_mark_eV": -1.8}}, "states_at_the_fermi_level_per_eV_per_atom": 0.62, "mean_states_per_eV_per_atom_in_ranges_from_the_fermi_level": {"−1.5 to 0 eV": 1.02, "−0.3 to 0 eV": 0.77, "0 to 0.3 eV": 0.78, "0 to 1.5 eV": 1.04}, "shares_at_the_fermi_level_percent": {"Ti 3d": 92, "Ge 4p": 3, "the rest": 5}, "states_at_the_fermi_level_per_eV_per_atom_of_its_element": {"Ti 3d": 0.76, "Ge 4s": 0.005, "Ge 4p": 0.072}}, "ground_state": {"method": "r²SCAN", "program": "our DFT code", "energy_above_hull_meV_per_atom": 66, "magnetic_order": "antiferromagnetic", "kind_of_order_is_decided_in_this_method": false}, "notes_on_the_results": {"notes": ["Within 1.5 eV of the Fermi level the density of states, per eV and atom and averaged over about 0.1 eV, is highest (1.35) at −0.65 eV. It stays above half of that from −1.78 to −0.08 eV, which reaches beyond those 1.5 eV. Within 1.5 eV of the Fermi level it is lowest (0.62) at the Fermi level.", "The remaining notes are on the crystal's structure and ground state.", "Another structure of this formula, one built by analogy in space group P4_2/n, lies 60 meV per atom below the crystal.", "Another structure of this formula, one from the Materials Project in space group I-4, lies 50 meV per atom below the crystal.", "The magnetic order is undecided, since the lowest states are too close to rank with confidence. Only some starts reach its moments, and DFT often gives such a metal moments that the real one lacks, so this one's may not be real."]}, "run_times": {"this_property": ["Our DFT code, r²SCAN single point with density of states (8 atoms, 392 k-points, 2,340-point k-mesh for the density of states, spin-polarised): 77 s on 16 vCPUs (AMD EPYC)."]}}